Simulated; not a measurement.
{"material": "amorphous SiO₂/largely crystalline HfO₂ with an oxide layer of 75% Zr and 25% Pm", "family": "dipole layers between amorphous silica and largely crystalline hafnia", "design": {"dopant": "Zr", "codopant": "Pm", "share": 25}, "added_cations_1e14_per_cm2": {"Pm": 1.81, "Zr": 5.44}, "method": "Learned potentials made this structure. NEP89 quenched the two films, and PET-MAD relaxed them, and then, with every mass set to 25 u, melted the middle of the stack at 5000 K, held it at 3200 K for 4.5 ps, cooled it to 1400 K in 9 ps and then to 100 K, and relaxed it. r²SCAN in our DFT code at 500 eV (PAW, Γ point, dipole correction) then relaxed it for up to 12 steps, towards 0.12 eV/Å. Atoms tagged 0 stayed where the potentials put them, and those tagged 2 moved as one body. The undoped stacks' and crystalline oxides' values were calculated beforehand in our DFT code, with the same PAW files. A threshold shift is the vacuum step of a blank, which is the same stack with a layer of HfO₂, less this stack's. The learned potential is poor for open 4f shells, so it melted La in place of Pm, and only the DFT relaxation tells the two apart. There Pm is trivalent, with its 4f electrons held in the core, so their levels are left out of the gap.", "check_against_measurements": "This method missed its check: for six elements, differences between mean shifts were 0.32 V off, where 0.25 was allowed and predicting no change gives 0.44. That supports a large change's direction, and not its size. The other quantities are unchecked. No measured shift was compared for Pm. No measured shift was compared for Zr.", "limits": "There is no silicon channel, gate metal or fixed charge, and the layer was put at the interface by hand. The potentials have no explicit long-range electrostatics. PET-MAD's energies favour large dipoles more than r²SCAN's do, so it probably exaggerates differences between layers. The slab's free faces can set its gap. The melt's height is fixed by an assumed volume for each oxide, which the added thickness mostly repeats.", "note": "This is one small glass. Its step scatters from glass to glass by 0.6 to 1.2 V, depending on the layer, so only the mean of many is a prediction. A state's shares are as our DFT code divides it among the atoms, and another division would give other shares.", "caution": "Some of these results are doubtful; see the notes after them.", "zero_of_the_shifts": "The blank only adds HfO₂ to HfO₂, which should shift nothing, yet its vacuum step lies 0.26 ± 0.05 V from that of the stack with no layer, for an unknown cause. So the zero of these shifts is unsure by about that much, and those from the blank were mostly more negative than the measured ones. This layer's mean shift is negative from the blank and positive from the stack with no layer, so the calculation doesn't show which way it moves a threshold.", "threshold_shift_of_all_cells_V": {"mean": -0.224, "standard_error": 0.069, "cells": 126, "mean_from_the_stack_with_no_layer": 0.037}, "r2SCAN": {"vacuum_step_hafnia_less_silica_eV": -2.017, "slab_gap_eV": 4.261, "highest_filled_state_shares": {"Si": 0.03, "O": 0.95, "Hf": 0.0, "Zr": 0.02, "Pm": 0.0}, "lowest_empty_state_shares": {"Si": 0.01, "O": 0.36, "Hf": 0.18, "Zr": 0.38, "Pm": 0.07}, "threshold_shift_V": 0.085, "largest_force_left_eV_per_angstrom": 0.852, "dopants": {"Pm": {"effective_coordination_number": 5.42, "oxygen_bond_angstrom": 2.338, "share_of_its_oxygens_on_Si": 0.44, "share_of_its_oxygens_on_Hf": 0.44}, "Zr": {"effective_coordination_number": 5.4, "oxygen_bond_angstrom": 2.081, "share_of_its_oxygens_on_Si": 0.38, "share_of_its_oxygens_on_Hf": 0.5}}, "Si_O_Si_bridges": 42, "oxygens_on_one_Si": 12, "O_O_bonds": 0}, "structure_from_the_learned_potentials": {"cell_angstrom": [10.5, 10.5, 29.0], "elements": "Si O O O O Si Si O O O Si O Si O O Si Si O Si Si O O O O O O O Si O O Si O O O O O O O Si O Si Si O O Si O Si O O O O Si O O O O Si O O O Si O O Si O O Si O O Si Si Si O Hf Hf O O O O O O O O Hf O Hf O O O O O Hf O Hf O Hf O O O O O Hf Hf O O Hf Hf O O O O O Hf Hf O O O O Hf Hf O O O O Hf Hf O O O O Hf Hf O O Hf Hf O Hf Hf O O O Hf O Zr O O O Pm O Zr O Zr O O O Pm Zr O O O Zr O Zr O O O", "tags": "00000101101101110010101010110010110000110110010101101101111000011010010022122212111111222121212112212111221211122211112212211211122222211221221111111111111111111111111", "positions_angstrom": [[2.89, 8.423, 5.826], [7.888, 6.806, 6.174], [8.286, 2.009, 7.153], [9.665, 8.575, 5.678], [4.387, 8.602, 5.251], [7.201, 2.388, 13.246], [6.776, 9.222, 8.708], [4.134, 3.032, 10.085], [0.32, 4.338, 13.111], [8.072, 8.752, 7.844], [9.458, 8.972, 11.382], [9.579, 7.668, 10.339], [1.938, 3.24, 6.893], [7.118, 10.479, 9.569], [2.457, 6.635, 12.17], [8.964, 6.167, 9.974], [1.843, 8.073, 8.367], [3.144, 2.26, 6.414], [5.947, 6.741, 10.452], [1.388, 6.0, 6.368], [5.485, 10.467, 11.752], [4.971, 0.527, 5.661], [10.157, 8.578, 12.831], [1.742, 9.541, 5.469], [9.919, 5.057, 10.71], [8.966, 5.626, 8.363], [7.493, 6.166, 10.701], [9.934, 8.061, 14.371], [0.643, 9.047, 7.826], [0.4, 2.81, 6.589], [0.291, 1.17, 10.202], [2.182, 4.626, 6.13], [3.174, 9.214, 12.362], [8.877, 8.952, 15.198], [7.006, 9.18, 5.416], [5.868, 2.868, 6.105], [1.496, 6.551, 7.9], [10.315, 5.756, 6.07], [3.17, 7.878, 11.368], [6.26, 7.842, 9.343], [8.16, 8.385, 6.25], [6.972, 0.391, 11.168], [6.434, 1.974, 10.515], [10.125, 0.452, 6.198], [8.85, 5.644, 6.739], [1.927, 1.427, 10.14], [0.329, 9.528, 6.288], [2.342, 8.133, 9.94], [4.987, 1.571, 8.165], [8.28, 3.541, 13.549], [4.771, 7.608, 11.257], [9.874, 1.693, 7.17], [10.359, 10.235, 10.791], [7.801, 1.232, 12.331], [2.157, 7.042, 5.391], [5.135, 5.344, 10.303], [4.442, 10.139, 12.905], [10.255, 2.442, 11.105], [7.931, 9.445, 11.587], [5.635, 9.435, 7.581], [4.702, 1.822, 6.572], [6.578, 3.609, 8.467], [3.113, 8.473, 7.443], [0.267, 3.944, 11.514], [6.861, 1.665, 14.705], [1.97, 3.516, 8.478], [2.498, 2.929, 9.885], [10.328, 1.296, 8.655], [8.047, 4.34, 6.275], [5.609, 2.55, 9.308], [7.188, 3.207, 6.997], [5.518, 9.542, 5.968], [3.434, 2.175, 21.922], [10.433, 0.705, 23.315], [3.631, 10.018, 19.59], [6.929, 2.174, 21.926], [5.178, 4.662, 23.691], [5.184, 7.103, 23.742], [5.23, 8.719, 20.024], [5.185, 9.912, 23.688], [0.259, 0.982, 18.259], [7.047, 8.844, 18.025], [8.692, 8.748, 20.063], [7.083, 10.23, 19.524], [6.865, 6.314, 18.12], [10.316, 4.882, 19.602], [10.43, 4.703, 21.734], [10.428, 7.426, 21.929], [10.438, 9.954, 21.73], [5.379, 0.799, 19.714], [1.686, 9.909, 23.685], [5.156, 7.598, 18.15], [3.431, 4.703, 21.736], [3.176, 4.988, 19.67], [10.431, 2.177, 21.928], [6.77, 4.932, 19.616], [7.411, 0.991, 17.696], [3.431, 7.424, 21.932], [8.679, 4.662, 23.69], [2.189, 2.25, 16.01], [6.936, 7.422, 21.923], [1.718, 2.477, 17.915], [10.436, 9.88, 19.512], [8.588, 6.044, 20.003], [1.685, 1.85, 23.738], [3.434, 0.704, 23.313], [4.886, 2.329, 18.514], [8.677, 7.107, 23.749], [1.647, 3.564, 20.115], [6.638, 3.504, 18.136], [8.627, 3.488, 19.931], [3.437, 9.949, 21.731], [6.932, 5.956, 23.318], [8.68, 3.292, 22.217], [5.113, 3.6, 20.139], [5.718, 2.995, 12.864], [1.781, 9.2, 20.001], [1.492, 6.026, 19.219], [6.93, 0.707, 23.317], [8.681, 8.542, 22.214], [7.418, 5.106, 15.503], [1.679, 4.659, 23.69], [8.685, 9.915, 23.682], [5.032, 4.142, 15.515], [9.362, 4.625, 14.839], [1.681, 8.54, 22.214], [0.912, 7.956, 15.224], [5.601, 5.749, 13.001], [3.382, 3.77, 18.096], [5.179, 1.855, 23.744], [5.18, 3.294, 22.216], [5.184, 8.54, 22.215], [1.675, 7.101, 23.744], [6.932, 9.952, 21.733], [10.427, 5.955, 23.32], [8.56, 7.386, 18.495], [0.057, 3.54, 18.134], [1.682, 3.292, 22.214], [3.428, 5.954, 23.321], [4.884, 6.062, 19.533], [8.679, 1.855, 23.744], [6.932, 4.7, 21.735], [8.969, 2.178, 18.334], [3.739, 0.905, 13.697], [6.829, 3.178, 16.116], [4.998, 1.857, 16.553], [3.052, 7.107, 17.424], [3.045, 1.288, 18.852], [3.334, 8.718, 15.515], [9.432, 6.518, 14.279], [3.799, 2.496, 14.916], [5.54, 7.653, 16.123], [4.614, 4.392, 11.991], [0.897, 5.261, 15.659], [8.86, 3.07, 16.33], [3.176, 4.028, 13.553], [6.958, 9.916, 15.718], [1.065, 6.79, 17.129], [9.797, 5.952, 17.764], [1.886, 3.923, 11.039], [4.144, 9.409, 17.746], [5.571, 5.971, 14.931], [3.504, 6.526, 14.777], [1.968, 5.618, 13.875], [10.365, 8.449, 18.051], [5.152, 9.365, 14.161], [8.801, 0.739, 19.826]]}, "structure_after_r2SCAN": {"cell_angstrom": [10.5, 10.5, 29.0], "elements": "Si O O O O Si Si O O O Si O Si O O Si Si O Si Si O O O O O O O Si O O Si O O O O O O O Si O Si Si O O Si O Si O O O O Si O O O O Si O O O Si O O Si O O Si O O Si Si Si O Hf Hf O O O O O O O O Hf O Hf O O O O O Hf O Hf O Hf O O O O O Hf Hf O O Hf Hf O O O O O Hf Hf O O O O Hf Hf O O O O Hf Hf O O O O Hf Hf O O Hf Hf O Hf Hf O O O Hf O Zr O O O Pm O Zr O Zr O O O Pm Zr O O O Zr O Zr O O O", "tags": "00000101101101110010101010110010110000110110010101101101111000011010010022122212111111222121212112212111221211122211112212211211122222211221221111111111111111111111111", "positions_angstrom": [[2.89, 8.423, 5.826], [7.888, 6.806, 6.174], [8.286, 2.009, 7.153], [9.665, 8.575, 5.678], [4.387, 8.602, 5.251], [7.76, 2.008, 13.132], [6.776, 9.222, 8.708], [4.051, 3.104, 9.979], [0.513, 4.152, 13.05], [8.072, 8.752, 7.844], [9.652, 8.804, 11.348], [9.799, 7.509, 10.342], [1.938, 3.24, 6.893], [7.1, 10.58, 9.522], [2.205, 6.793, 12.108], [9.004, 6.09, 9.969], [1.843, 8.073, 8.367], [3.144, 2.26, 6.414], [5.954, 6.68, 10.474], [1.388, 6.0, 6.368], [5.636, 10.284, 11.594], [4.971, 0.527, 5.661], [10.17, 8.591, 12.878], [1.742, 9.541, 5.469], [9.779, 4.884, 10.741], [8.966, 5.626, 8.363], [7.545, 6.247, 10.651], [10.088, 7.848, 14.332], [0.643, 9.047, 7.826], [0.4, 2.81, 6.589], [0.338, 1.083, 10.173], [2.182, 4.626, 6.13], [3.251, 9.203, 12.3], [8.944, 8.42, 15.331], [7.006, 9.18, 5.416], [5.868, 2.868, 6.105], [1.496, 6.551, 7.9], [10.315, 5.756, 6.07], [3.137, 7.856, 11.323], [6.201, 7.959, 9.496], [8.16, 8.385, 6.25], [7.169, -0.034, 11.14], [6.199, 2.375, 10.704], [10.125, 0.452, 6.198], [8.85, 5.644, 6.739], [1.956, 1.408, 10.125], [0.329, 9.528, 6.288], [2.366, 8.188, 9.909], [4.987, 1.571, 8.165], [8.788, 3.199, 13.353], [4.691, 7.399, 11.3], [9.874, 1.693, 7.17], [10.447, 10.112, 10.733], [8.005, 1.096, 11.864], [2.157, 7.042, 5.391], [5.278, 5.239, 10.225], [4.483, 10.224, 12.706], [10.275, 2.293, 11.114], [8.048, 9.125, 11.451], [5.635, 9.435, 7.581], [4.702, 1.822, 6.572], [6.578, 3.609, 8.467], [3.113, 8.473, 7.443], [0.21, 3.81, 11.484], [7.715, 1.098, 14.476], [1.97, 3.516, 8.478], [2.452, 2.948, 9.888], [10.328, 1.296, 8.655], [8.047, 4.34, 6.275], [5.522, 2.639, 9.27], [7.188, 3.207, 6.997], [5.518, 9.542, 5.968], [3.606, 2.004, 21.383], [10.605, 0.534, 22.776], [3.771, 9.812, 19.06], [7.101, 2.003, 21.387], [5.35, 4.491, 23.153], [5.356, 6.932, 23.204], [5.361, 8.521, 19.518], [5.357, 9.74, 23.149], [0.428, 0.78, 17.81], [7.127, 8.616, 17.583], [8.84, 8.532, 19.486], [7.26, 10.019, 19.053], [6.998, 6.067, 17.509], [10.441, 4.709, 19.098], [10.602, 4.531, 21.196], [10.6, 7.255, 21.39], [10.611, 9.782, 21.192], [5.53, 0.573, 19.167], [1.858, 9.738, 23.147], [5.32, 7.326, 17.749], [3.603, 4.532, 21.197], [3.377, 4.903, 19.06], [10.603, 2.006, 21.39], [6.972, 4.716, 19.056], [7.608, 0.678, 17.281], [3.604, 7.252, 21.393], [8.851, 4.491, 23.151], [2.355, 2.13, 15.588], [7.108, 7.251, 21.384], [1.883, 2.303, 17.507], [10.591, 9.668, 19.024], [8.765, 5.882, 19.324], [1.858, 1.679, 23.199], [3.606, 0.533, 22.774], [5.081, 2.138, 18.01], [8.85, 6.935, 23.21], [1.882, 3.402, 19.568], [6.867, 3.229, 17.618], [8.788, 3.307, 19.465], [3.61, 9.777, 21.192], [7.104, 5.785, 22.78], [8.852, 3.121, 21.678], [5.32, 3.376, 19.601], [6.265, 2.724, 13.353], [1.939, 9.003, 19.519], [1.557, 5.877, 18.838], [7.102, 0.536, 22.778], [8.853, 8.371, 21.675], [7.657, 4.839, 15.109], [1.851, 4.487, 23.152], [8.858, 9.744, 23.143], [5.175, 4.03, 15.365], [9.697, 4.453, 14.735], [1.853, 8.368, 21.675], [1.107, 7.879, 15.079], [6.045, 5.49, 12.75], [3.583, 3.56, 17.604], [5.351, 1.684, 23.206], [5.353, 3.123, 21.678], [5.356, 8.369, 21.676], [1.847, 6.93, 23.205], [7.104, 9.781, 21.195], [10.599, 5.783, 22.781], [8.732, 7.231, 17.77], [0.207, 3.341, 17.691], [1.854, 3.121, 21.676], [3.601, 5.783, 22.783], [5.189, 5.844, 19.197], [8.852, 1.684, 23.205], [7.105, 4.529, 21.196], [9.128, 1.954, 17.904], [3.823, 1.134, 13.073], [7.046, 2.902, 15.556], [5.306, 1.586, 16.009], [3.422, 6.479, 17.28], [3.239, 1.064, 18.294], [3.54, 8.395, 15.077], [9.73, 6.318, 14.052], [4.004, 2.427, 14.59], [5.686, 7.542, 15.661], [5.334, 3.915, 11.771], [1.325, 5.082, 15.313], [9.034, 2.853, 16.019], [3.655, 3.863, 13.04], [7.046, 9.68, 15.506], [1.333, 6.554, 16.778], [9.971, 5.714, 17.051], [1.776, 3.957, 10.961], [4.112, 9.044, 17.245], [5.845, 5.75, 14.658], [3.758, 6.318, 14.354], [2.287, 5.307, 13.438], [10.618, 8.164, 17.667], [5.134, 9.631, 14.072], [8.967, 0.541, 19.415]]}, "notes_on_the_results": {"known_limit": "Where our DFT code holds a lanthanide's 4f shell in the core, it uses pslibrary's PAW files with an added f projector. That projector was set by agreement with VASP, so a repeat in VASP isn't wholly independent. "}, "run_times": ["melt and quench of 2 cells with the learned potential PET-MAD, 64 runs (167 atoms): 2,367 to 5,759 s each on 4 vCPUs (AMD EPYC, Intel Xeon).", "r²SCAN relaxation in our DFT code, 127 runs (167 atoms): 127 to 958 s each on 16 vCPUs (AMD EPYC, Intel Xeon).", "HSE06 single point in our DFT code, 4 runs (167 atoms): 510 to 1,216 s each on 16 vCPUs (AMD EPYC, Intel Xeon)."]}